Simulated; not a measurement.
{"material": "amorphous Ca₀.₈Si₀.₂O₁.₂ on GaN", "family": "amorphous insulators on GaN and silicon carbide", "design": {"channel": "GaN", "host": "Ca", "guest": "Si", "share": 0.2, "nitrogen": 0}, "what": "one periodic stack of amorphous Ca₀.₈Si₀.₂O₁.₂ and GaN(0001), with two interfaces", "formula": "Ca44Ga120H18N120O75Si11", "method": "Quenched from the melt with the learned potential PET-MAD, and partly relaxed in r²SCAN with the channel's inner planes held. The barriers use this stack's line-up, HSE06 edges for the channel, and dielectric-dependent PBE0 edges for the vibrating glass. The channel is two mirrored halves, whose backs are capped with hydrogen and face each other across a gap.", "check_against_measurements": {"summary": "Barriers for holes were compared with 18 photoemission values from three groups, mostly of simple oxides on GaN. A change of insulator within one group's values was 0.63 eV off, against 1.03 eV for predicting no change, but among the metal oxides alone it was hardly better than predicting no change. Barriers for electrons failed the same check (1.6 eV off, no better than no change), and oxynitrides, the interface's own dipole and the other properties are unchecked.", "properties": {"barrier for holes": {"bar": "missed, with an error in a change of 0.63 eV, where 0.5 was allowed and predicting no change gives 1.03", "least_change_taken_as_resolved": "0.65 eV"}}, "failed": {"barrier for electrons": "an error in a change of 1.63 eV, against a bar of 0.50 and 1.60 for predicting no change"}}, "known_limit": "Against 12 measured cases on GaN and SiC, ten of this method's conduction edges were within about 0.8 eV, as often high as low. MgO's was about 3 eV too low, and that of an oxide of Al and Ti 1.5 eV too high. So a change in the barrier for electrons between insulators was no better than predicting none.", "caveats": ["By our own rule, a cell is partly crystallised if its cations' strongest Bragg peak is over half a perfect crystal's. Glassy ones have 0.15 to 0.4 of it, and some lie between.", "The hybrid's gaps of these glasses can miss those of real films by about 2 eV either way. Silica's is 9.9 eV against a measured 8.9 (Afanas'ev and Stesmans, 2000), and MgO's barriers on GaN are 2.3 eV for holes and 0.1 for electrons, against a measured 1.2 and 2.8 (Supardan and colleagues, 2019)."], "quench_ps": 13.8, "partly_crystallised": false, "strongest_bragg_peak_of_the_cations": 0.198, "barriers_ev": {"electrons": 2.604, "holes": 0.158}, "r2scan_gap_at_one_k_point_ev": 1.186, "largest_force_left_ev_angstrom": 0.123, "structure_from_learned_potential": {"lattice_angstrom": [[9.567, 5.524, 0.0], [-9.567, 5.524, 0.0], [0.0, 0.0, 51.201]], "sites_fractional": [["Ga", 0.003, 0.496, 0.5509], ["Ga", 0.1674, 0.8309, 0.5456], ["Ga", 0.004, 0.9967, 0.5468], ["Ga", 0.1678, 0.3252, 0.5518], ["Ga", 0.3314, 0.6602, 0.5405], ["Ga", 0.3395, 0.1657, 0.551], ["Ga", 0.5036, 0.4967, 0.5501], ["Ga", 0.6651, 0.8339, 0.5488], ["Ga", 0.4995, 0.9963, 0.539], ["Ga", 0.6673, 0.3339, 0.5486], ["Ga", 0.8344, 0.6645, 0.5469], ["Ga", 0.8395, 0.1656, 0.5511], ["N", 0.1658, 0.6626, 0.535], ["N", 0.3332, 0.9977, 0.5345], ["N", 0.1717, 0.1633, 0.5363], ["N", 0.3329, 0.4938, 0.5363], ["N", 0.4977, 0.828, 0.5332], ["N", 0.501, 0.3313, 0.5355], ["N", 0.6678, 0.6678, 0.5361], ["N", 0.836, 0.999, 0.5363], ["N", 0.6699, 0.1634, 0.5362], ["N", 0.8376, 0.4978, 0.5359], ["N", 0.0009, 0.8303, 0.5339], ["N", 0.0031, 0.3306, 0.5369], ["Ga", 0.164, 0.6653, 0.4964], ["Ga", 0.3311, 0.001, 0.4962], ["Ga", 0.1678, 0.1668, 0.4981], ["Ga", 0.333, 0.4955, 0.4972], ["Ga", 0.5012, 0.8321, 0.4949], ["Ga", 0.4998, 0.3328, 0.4979], ["Ga", 0.6665, 0.6663, 0.4978], ["Ga", 0.8341, 0.0007, 0.4979], ["Ga", 0.6708, 0.1699, 0.4969], ["Ga", 0.8344, 0.4998, 0.4978], ["Ga", 0.999, 0.8331, 0.4965], ["Ga", 0.0011, 0.3331, 0.4987], ["N", 0.0, 0.5, 0.4848], ["N", 0.1667, 0.8333, 0.4848], ["N", 0.0, 0.0, 0.4848], ["N", 0.1667, 0.3333, 0.4848], ["N", 0.3333, 0.6667, 0.4848], ["N", 0.3333, 0.1667, 0.4848], ["N", 0.5, 0.5, 0.4848], ["N", 0.6667, 0.8333, 0.4848], ["N", 0.5, 0.0, 0.4848], ["N", 0.6667, 0.3333, 0.4848], ["N", 0.8333, 0.6667, 0.4848], ["N", 0.8333, 0.1667, 0.4848], ["Ga", 0.0, 0.5, 0.4465], ["Ga", 0.1667, 0.8333, 0.4465], ["Ga", 0.0, 0.0, 0.4465], ["Ga", 0.1667, 0.3333, 0.4465], ["Ga", 0.3333, 0.6667, 0.4465], ["Ga", 0.3333, 0.1667, 0.4465], ["Ga", 0.5, 0.5, 0.4465], ["Ga", 0.6667, 0.8333, 0.4465], ["Ga", 0.5, 0.0, 0.4465], ["Ga", 0.6667, 0.3333, 0.4465], ["Ga", 0.8333, 0.6667, 0.4465], ["Ga", 0.8333, 0.1667, 0.4465], ["N", 0.1667, 0.6667, 0.434], ["N", 0.3333, 1.0, 0.434], ["N", 0.1667, 0.1667, 0.434], ["N", 0.3333, 0.5, 0.434], ["N", 0.5, 0.8333, 0.434], ["N", 0.5, 0.3333, 0.434], ["N", 0.6667, 0.6667, 0.434], ["N", 0.8333, 1.0, 0.434], ["N", 0.6667, 0.1667, 0.434], ["N", 0.8333, 0.5, 0.434], ["N", 0.0, 0.8333, 0.434], ["N", 1.0, 0.3333, 0.434], ["Ga", 0.1667, 0.6667, 0.3958], ["Ga", 0.3333, 1.0, 0.3958], ["Ga", 0.1667, 0.1667, 0.3958], ["Ga", 0.3333, 0.5, 0.3958], ["Ga", 0.5, 0.8333, 0.3958], ["Ga", 0.5, 0.3333, 0.3958], ["Ga", 0.6667, 0.6667, 0.3958], ["Ga", 0.8333, 1.0, 0.3958], ["Ga", 0.6667, 0.1667, 0.3958], ["Ga", 0.8333, 0.5, 0.3958], ["Ga", 0.0, 0.8333, 0.3958], ["Ga", 1.0, 0.3333, 0.3958], ["N", 0.0, 0.5, 0.3833], ["N", 0.1667, 0.8333, 0.3833], ["N", 0.0, 0.0, 0.3833], ["N", 0.1667, 0.3333, 0.3833], ["N", 0.3333, 0.6667, 0.3833], ["N", 0.3333, 0.1667, 0.3833], ["N", 0.5, 0.5, 0.3833], ["N", 0.6667, 0.8333, 0.3833], ["N", 0.5, 0.0, 0.3833], ["N", 0.6667, 0.3333, 0.3833], ["N", 0.8333, 0.6667, 0.3833], ["N", 0.8333, 0.1667, 0.3833], ["Ga", 0.0, 0.5, 0.3451], ["Ga", 0.1667, 0.8333, 0.3451], ["Ga", 0.0, 0.0, 0.3451], ["Ga", 0.1667, 0.3333, 0.3451], ["Ga", 0.3333, 0.6667, 0.3451], ["Ga", 0.3333, 0.1667, 0.3451], ["Ga", 0.5, 0.5, 0.3451], ["Ga", 0.6667, 0.8333, 0.3451], ["Ga", 0.5, 0.0, 0.3451], ["Ga", 0.6667, 0.3333, 0.3451], ["Ga", 0.8333, 0.6667, 0.3451], ["Ga", 0.8333, 0.1667, 0.3451], ["N", 0.1667, 0.6667, 0.3326], ["N", 0.3333, 1.0, 0.3326], ["N", 0.1667, 0.1667, 0.3326], ["N", 0.3333, 0.5, 0.3326], ["N", 0.5, 0.8333, 0.3326], ["N", 0.5, 0.3333, 0.3326], ["N", 0.6667, 0.6667, 0.3326], ["N", 0.8333, 1.0, 0.3326], ["N", 0.6667, 0.1667, 0.3326], ["N", 0.8333, 0.5, 0.3326], ["N", 0.0, 0.8333, 0.3326], ["N", 1.0, 0.3333, 0.3326], ["H", 0.3333, 1.0, 0.3127], ["H", 0.1667, 0.1667, 0.3127], ["H", 0.3333, 0.5, 0.3127], ["H", 0.5, 0.8333, 0.3127], ["H", 0.6667, 0.6667, 0.3127], ["H", 0.6667, 0.1667, 0.3127], ["H", 0.8333, 0.5, 0.3127], ["H", 0.0, 0.8333, 0.3127], ["H", 1.0, 0.3333, 0.3127], ["Ga", 0.9997, 0.4974, 0.0061], ["Ga", 0.1661, 0.8353, 0.9985], ["Ga", 0.9956, 0.9963, 0.0008], ["Ga", 0.1737, 0.332, 0.9973], ["Ga", 0.3306, 0.6658, 0.9986], ["Ga", 0.3296, 0.1614, 0.9982], ["Ga", 0.5008, 0.4945, 0.0108], ["Ga", 0.6563, 0.8254, 0.9972], ["Ga", 0.4983, 0.9958, 0.9995], ["Ga", 0.6619, 0.3281, 0.9974], ["Ga", 0.8363, 0.6666, 0.9996], ["Ga", 0.831, 0.1623, 0.9978], ["N", 0.1648, 0.6674, 0.0122], ["N", 0.3309, 0.9968, 0.0124], ["N", 0.1633, 0.1639, 0.0121], ["N", 0.3339, 0.4996, 0.0131], ["N", 0.496, 0.8275, 0.0127], ["N", 0.4978, 0.3255, 0.0135], ["N", 0.6696, 0.665, 0.0124], ["N", 0.8254, 0.993, 0.0113], ["N", 0.6683, 0.1671, 0.0116], ["N", 0.8306, 0.4966, 0.0116], ["N", 0.9987, 0.8309, 0.0131], ["N", 0.0035, 0.3309, 0.0111], ["Ga", 0.1684, 0.6694, 0.051], ["Ga", 0.3331, 0.9994, 0.0502], ["Ga", 0.1668, 0.1664, 0.0501], ["Ga", 0.3299, 0.5001, 0.0515], ["Ga", 0.5, 0.833, 0.0502], ["Ga", 0.4995, 0.3282, 0.0518], ["Ga", 0.6704, 0.6708, 0.0515], ["Ga", 0.8319, 0.999, 0.0498], ["Ga", 0.667, 0.1663, 0.0498], ["Ga", 0.831, 0.4993, 0.0509], ["Ga", 0.001, 0.8337, 0.0507], ["Ga", 0.0002, 0.3305, 0.0506], ["N", 0.0, 0.5, 0.0632], ["N", 0.1667, 0.8333, 0.0632], ["N", 0.0, 0.0, 0.0632], ["N", 0.1667, 0.3333, 0.0632], ["N", 0.3333, 0.6667, 0.0632], ["N", 0.3333, 0.1667, 0.0632], ["N", 0.5, 0.5, 0.0632], ["N", 0.6667, 0.8333, 0.0632], ["N", 0.5, 0.0, 0.0632], ["N", 0.6667, 0.3333, 0.0632], ["N", 0.8333, 0.6667, 0.0632], ["N", 0.8333, 0.1667, 0.0632], ["Ga", 0.0, 0.5, 0.1014], ["Ga", 0.1667, 0.8333, 0.1014], ["Ga", 0.0, 0.0, 0.1014], ["Ga", 0.1667, 0.3333, 0.1014], ["Ga", 0.3333, 0.6667, 0.1014], ["Ga", 0.3333, 0.1667, 0.1014], ["Ga", 0.5, 0.5, 0.1014], ["Ga", 0.6667, 0.8333, 0.1014], ["Ga", 0.5, 0.0, 0.1014], ["Ga", 0.6667, 0.3333, 0.1014], ["Ga", 0.8333, 0.6667, 0.1014], ["Ga", 0.8333, 0.1667, 0.1014], ["N", 0.1667, 0.6667, 0.114], ["N", 0.3333, 1.0, 0.114], ["N", 0.1667, 0.1667, 0.114], ["N", 0.3333, 0.5, 0.114], ["N", 0.5, 0.8333, 0.114], ["N", 0.5, 0.3333, 0.114], ["N", 0.6667, 0.6667, 0.114], ["N", 0.8333, 1.0, 0.114], ["N", 0.6667, 0.1667, 0.114], ["N", 0.8333, 0.5, 0.114], ["N", 0.0, 0.8333, 0.114], ["N", 1.0, 0.3333, 0.114], ["Ga", 0.1667, 0.6667, 0.1522], ["Ga", 0.3333, 1.0, 0.1522], ["Ga", 0.1667, 0.1667, 0.1522], ["Ga", 0.3333, 0.5, 0.1522], ["Ga", 0.5, 0.8333, 0.1522], ["Ga", 0.5, 0.3333, 0.1522], ["Ga", 0.6667, 0.6667, 0.1522], ["Ga", 0.8333, 1.0, 0.1522], ["Ga", 0.6667, 0.1667, 0.1522], ["Ga", 0.8333, 0.5, 0.1522], ["Ga", 0.0, 0.8333, 0.1522], ["Ga", 1.0, 0.3333, 0.1522], ["N", 0.0, 0.5, 0.1647], ["N", 0.1667, 0.8333, 0.1647], ["N", 0.0, 0.0, 0.1647], ["N", 0.1667, 0.3333, 0.1647], ["N", 0.3333, 0.6667, 0.1647], ["N", 0.3333, 0.1667, 0.1647], ["N", 0.5, 0.5, 0.1647], ["N", 0.6667, 0.8333, 0.1647], ["N", 0.5, 0.0, 0.1647], ["N", 0.6667, 0.3333, 0.1647], ["N", 0.8333, 0.6667, 0.1647], ["N", 0.8333, 0.1667, 0.1647], ["Ga", 0.0, 0.5, 0.2029], ["Ga", 0.1667, 0.8333, 0.2029], ["Ga", 0.0, 0.0, 0.2029], ["Ga", 0.1667, 0.3333, 0.2029], ["Ga", 0.3333, 0.6667, 0.2029], ["Ga", 0.3333, 0.1667, 0.2029], ["Ga", 0.5, 0.5, 0.2029], ["Ga", 0.6667, 0.8333, 0.2029], ["Ga", 0.5, 0.0, 0.2029], ["Ga", 0.6667, 0.3333, 0.2029], ["Ga", 0.8333, 0.6667, 0.2029], ["Ga", 0.8333, 0.1667, 0.2029], ["N", 0.1667, 0.6667, 0.2154], ["N", 0.3333, 1.0, 0.2154], ["N", 0.1667, 0.1667, 0.2154], ["N", 0.3333, 0.5, 0.2154], ["N", 0.5, 0.8333, 0.2154], ["N", 0.5, 0.3333, 0.2154], ["N", 0.6667, 0.6667, 0.2154], ["N", 0.8333, 1.0, 0.2154], ["N", 0.6667, 0.1667, 0.2154], ["N", 0.8333, 0.5, 0.2154], ["N", 0.0, 0.8333, 0.2154], ["N", 1.0, 0.3333, 0.2154], ["H", 0.3333, 1.0, 0.2353], ["H", 0.1667, 0.1667, 0.2353], ["H", 0.3333, 0.5, 0.2353], ["H", 0.5, 0.8333, 0.2353], ["H", 0.6667, 0.6667, 0.2353], ["H", 0.6667, 0.1667, 0.2353], ["H", 0.8333, 0.5, 0.2353], ["H", 0.0, 0.8333, 0.2353], ["H", 1.0, 0.3333, 0.2353], ["O", 0.164, 0.2975, 0.5865], ["Si", 0.3628, 0.02, 0.8873], ["O", 0.1714, 0.6073, 0.6826], ["Ca", 0.4328, 0.0804, 0.6598], ["O", 0.3883, 0.9342, 0.7394], ["O", 0.4852, 0.5537, 0.6468], ["O", 0.588, 0.5456, 0.7791], ["O", 0.3766, 0.5746, 0.9158], ["Ca", 0.7918, 0.9226, 0.9345], ["O", 0.3671, 0.7379, 0.6252], ["O", 0.1461, 0.054, 0.8043], ["O", 0.7985, 0.1147, 0.7332], ["Ca", 0.4048, 0.1403, 0.7244], ["O", 0.7406, 0.0998, 0.9183], ["Ca", 0.4993, 0.6687, 0.6068], ["Ca", 0.0214, 0.3263, 0.6115], ["O", 0.9726, 0.0763, 0.6382], ["Si", 0.0106, 0.8211, 0.5933], ["O", 0.1421, 0.384, 0.6562], ["O", 0.5847, 0.524, 0.9181], ["O", 0.8184, 0.0108, 0.8554], ["O", 0.3016, 0.113, 0.9026], ["O", 0.7253, 0.7598, 0.6311], ["O", 0.5012, 0.1388, 0.8712], ["Si", 0.998, 0.8323, 0.9519], ["Ca", 0.0734, 0.9586, 0.8769], ["O", 0.0004, 0.9585, 0.5836], ["Ca", 0.4868, 0.1374, 0.9406], ["O", 0.3054, 0.6359, 0.9639], ["Si", 0.5796, 0.6798, 0.7903], ["O", 0.1337, 0.3903, 0.7538], ["Ca", 0.3483, 0.4174, 0.7415], ["O", 0.9894, 0.9674, 0.9646], ["O", 0.9105, 0.3841, 0.9326], ["O", 0.3562, 0.1458, 0.5854], ["O", 0.4159, 0.6417, 0.7947], ["O", 0.0333, 0.8188, 0.6243], ["Ca", 0.7654, 0.1812, 0.7739], ["Ca", 0.3767, 0.6475, 0.8416], ["O", 0.2089, 0.3139, 0.8097], ["Ca", 0.1771, 0.9252, 0.7727], ["Si", 0.0641, 0.4684, 0.6668], ["O", 0.0187, 0.2245, 0.9212], ["Ca", 0.3334, 0.3595, 0.6711], ["Si", 0.2382, 0.1943, 0.8219], ["Ca", 0.453, 0.5311, 0.954], ["O", 0.832, 0.1601, 0.5871], ["Ca", 0.0871, 0.1816, 0.773], ["O", 0.6301, 0.1998, 0.6356], ["Ca", 0.8191, 0.9638, 0.6064], ["Si", 0.0982, 0.0455, 0.7128], ["O", 0.9015, 0.1293, 0.8002], ["Ca", 0.1644, 0.6924, 0.6164], ["O", 0.6918, 0.4975, 0.6383], ["Ca", 0.999, 0.2182, 0.8399], ["O", 0.9341, 0.3564, 0.6857], ["O", 0.6108, 0.7968, 0.7028], ["Ca", 0.9859, 0.1761, 0.6768], ["Ca", 0.6872, 0.9654, 0.8185], ["O", 0.4962, 0.9841, 0.9649], ["O", 0.4766, 0.5159, 0.7047], ["Ca", 0.5023, 0.3338, 0.6111], ["O", 0.334, 0.1649, 0.9635], ["Ca", 0.8363, 0.4915, 0.6078], ["Ca", 0.9248, 0.867, 0.6578], ["Ca", 0.7747, 0.496, 0.9347], ["O", 0.1934, 0.9778, 0.7041], ["Ca", 0.1699, 0.1552, 0.9382], ["O", 0.9725, 0.7495, 0.786], ["O", 0.6653, 0.7378, 0.8181], ["Ca", 0.0917, 0.7216, 0.8293], ["Ca", 0.8028, 0.5929, 0.761], ["O", 0.9793, 0.8566, 0.9213], ["Ca", 0.5315, 0.3062, 0.7862], ["O", 0.6466, 0.344, 0.9627], ["O", 0.3644, 0.2405, 0.7578], ["O", 0.4192, 0.9486, 0.908], ["O", 0.1495, 0.8249, 0.5812], ["Si", 0.6295, 0.6587, 0.7044], ["Ca", 0.627, 0.995, 0.8808], ["O", 0.1856, 0.2139, 0.7055], ["O", 0.1344, 0.8287, 0.9626], ["Ca", 0.4069, 0.707, 0.6666], ["Si", 0.8782, 0.2217, 0.9329], ["O", 0.8602, 0.685, 0.9629], ["Ca", 0.5855, 0.0018, 0.7099], ["O", 0.2467, 0.9171, 0.8659], ["O", 0.2697, 0.8414, 0.8011], ["O", 0.9896, 0.4939, 0.6411], ["O", 0.7362, 0.6769, 0.7274], ["O", 0.5696, 0.1967, 0.6946], ["Ca", 0.4441, 0.8645, 0.7764], ["Ca", 0.4501, 0.8148, 0.938], ["Ca", 0.4146, 0.0098, 0.8302], ["O", 0.2218, 0.3517, 0.9629], ["O", 0.3408, 0.2118, 0.6435], ["O", 0.5044, 0.874, 0.8457], ["O", 0.6285, 0.7786, 0.9011], ["Ca", 0.179, 0.1331, 0.6122], ["O", 0.504, 0.4997, 0.5848], ["Ca", 0.1543, 0.4652, 0.935], ["O", 0.4961, 0.5515, 0.8705], ["Ca", 0.8011, 0.9091, 0.7356], ["Si", 0.6517, 0.6133, 0.6475], ["O", 0.9523, 0.9775, 0.6961], ["Ca", 0.4173, 0.2972, 0.869], ["Ca", 0.7303, 0.7676, 0.8602], ["O", 0.9384, 0.7954, 0.8488], ["O", 0.5755, 0.0795, 0.797], ["O", 0.6226, 0.779, 0.9625], ["O", 0.18, 0.1726, 0.8524], ["Ca", 0.2414, 0.8048, 0.7072], ["O", 0.8609, 0.1576, 0.963], ["O", 0.4133, 0.8955, 0.6807], ["Ca", 0.1823, 0.4945, 0.7939], ["O", 0.7902, 0.3841, 0.7601], ["O", 0.142, 0.5439, 0.8333], ["Ca", 0.9368, 0.3484, 0.7308], ["O", 0.6256, 0.8599, 0.5819], ["Ca", 0.6122, 0.1127, 0.5984], ["Ca", 0.7313, 0.3499, 0.668], ["Si", 0.5214, 0.606, 0.9008], ["O", 0.6491, 0.8248, 0.7726], ["O", 0.869, 0.6827, 0.583], ["O", 0.4024, 0.2365, 0.8241], ["O", 0.7168, 0.6576, 0.6772], ["O", 0.0273, 0.5073, 0.5863], ["O", 0.0502, 0.0094, 0.7435], ["Ca", 0.9158, 0.8748, 0.8105], ["O", 0.672, 0.3267, 0.5837]]}, "structure_after_r2scan": {"lattice_angstrom": [[9.567, 5.524, 0.0], [-9.567, 5.524, 0.0], [0.0, 0.0, 51.201]], "sites_fractional": [["Ga", 0.002, 0.4996, 0.5515], ["Ga", 0.1659, 0.8341, 0.5464], ["Ga", 0.0025, 0.0004, 0.5467], ["Ga", 0.1654, 0.3279, 0.5518], ["Ga", 0.3302, 0.6623, 0.5407], ["Ga", 0.3387, 0.169, 0.5514], ["Ga", 0.5014, 0.5005, 0.5503], ["Ga", 0.6643, 0.8369, 0.5487], ["Ga", 0.4997, 0.9973, 0.5403], ["Ga", 0.6659, 0.3379, 0.5486], ["Ga", 0.834, 0.6681, 0.5474], ["Ga", 0.8362, 0.17, 0.5515], ["N", 0.165, 0.6663, 0.5354], ["N", 0.3334, 0.0, 0.5352], ["N", 0.171, 0.1661, 0.5363], ["N", 0.3307, 0.4956, 0.536], ["N", 0.4966, 0.8294, 0.533], ["N", 0.4994, 0.3349, 0.5356], ["N", 0.6675, 0.6706, 0.5362], ["N", 0.8351, 0.0034, 0.5364], ["N", 0.6678, 0.1668, 0.5362], ["N", 0.8371, 0.5019, 0.5361], ["N", 0.0001, 0.8336, 0.534], ["N", 0.0013, 0.3341, 0.537], ["Ga", 0.1637, 0.6657, 0.4968], ["Ga", 0.3314, 0.0012, 0.4968], ["Ga", 0.168, 0.1673, 0.4983], ["Ga", 0.3327, 0.4958, 0.4974], ["Ga", 0.501, 0.8325, 0.4951], ["Ga", 0.4995, 0.3333, 0.4981], ["Ga", 0.6666, 0.6666, 0.4981], ["Ga", 0.834, 0.0014, 0.4981], ["Ga", 0.6702, 0.1699, 0.4972], ["Ga", 0.8345, 0.5005, 0.4981], ["Ga", 0.9988, 0.8333, 0.4967], ["Ga", 0.0008, 0.3336, 0.4989], ["N", 0.0, 0.5, 0.4848], ["N", 0.1667, 0.8333, 0.4848], ["N", 0.0, 0.0, 0.4848], ["N", 0.1667, 0.3333, 0.4848], ["N", 0.3333, 0.6667, 0.4848], ["N", 0.3333, 0.1667, 0.4848], ["N", 0.5, 0.5, 0.4848], ["N", 0.6667, 0.8333, 0.4848], ["N", 0.5, 0.0, 0.4848], ["N", 0.6667, 0.3333, 0.4848], ["N", 0.8333, 0.6667, 0.4848], ["N", 0.8333, 0.1667, 0.4848], ["Ga", 0.0, 0.5, 0.4465], ["Ga", 0.1667, 0.8333, 0.4465], ["Ga", 0.0, 0.0, 0.4465], ["Ga", 0.1667, 0.3333, 0.4465], ["Ga", 0.3333, 0.6667, 0.4465], ["Ga", 0.3333, 0.1667, 0.4465], ["Ga", 0.5, 0.5, 0.4465], ["Ga", 0.6667, 0.8333, 0.4465], ["Ga", 0.5, 0.0, 0.4465], ["Ga", 0.6667, 0.3333, 0.4465], ["Ga", 0.8333, 0.6667, 0.4465], ["Ga", 0.8333, 0.1667, 0.4465], ["N", 0.1667, 0.6667, 0.434], ["N", 0.3333, 1.0, 0.434], ["N", 0.1667, 0.1667, 0.434], ["N", 0.3333, 0.5, 0.434], ["N", 0.5, 0.8333, 0.434], ["N", 0.5, 0.3333, 0.434], ["N", 0.6667, 0.6667, 0.434], ["N", 0.8333, 1.0, 0.434], ["N", 0.6667, 0.1667, 0.434], ["N", 0.8333, 0.5, 0.434], ["N", 0.0, 0.8333, 0.434], ["N", 1.0, 0.3333, 0.434], ["Ga", 0.1667, 0.6667, 0.3958], ["Ga", 0.3333, 1.0, 0.3958], ["Ga", 0.1667, 0.1667, 0.3958], ["Ga", 0.3333, 0.5, 0.3958], ["Ga", 0.5, 0.8333, 0.3958], ["Ga", 0.5, 0.3333, 0.3958], ["Ga", 0.6667, 0.6667, 0.3958], ["Ga", 0.8333, 1.0, 0.3958], ["Ga", 0.6667, 0.1667, 0.3958], ["Ga", 0.8333, 0.5, 0.3958], ["Ga", 0.0, 0.8333, 0.3958], ["Ga", 1.0, 0.3333, 0.3958], ["N", 0.0, 0.5, 0.3833], ["N", 0.1667, 0.8333, 0.3833], ["N", 0.0, 0.0, 0.3833], ["N", 0.1667, 0.3333, 0.3833], ["N", 0.3333, 0.6667, 0.3833], ["N", 0.3333, 0.1667, 0.3833], ["N", 0.5, 0.5, 0.3833], ["N", 0.6667, 0.8333, 0.3833], ["N", 0.5, 0.0, 0.3833], ["N", 0.6667, 0.3333, 0.3833], ["N", 0.8333, 0.6667, 0.3833], ["N", 0.8333, 0.1667, 0.3833], ["Ga", 0.0, 0.5, 0.3451], ["Ga", 0.1667, 0.8333, 0.3451], ["Ga", 0.0, 0.0, 0.3451], ["Ga", 0.1667, 0.3333, 0.3451], ["Ga", 0.3333, 0.6667, 0.3451], ["Ga", 0.3333, 0.1667, 0.3451], ["Ga", 0.5, 0.5, 0.3451], ["Ga", 0.6667, 0.8333, 0.3451], ["Ga", 0.5, 0.0, 0.3451], ["Ga", 0.6667, 0.3333, 0.3451], ["Ga", 0.8333, 0.6667, 0.3451], ["Ga", 0.8333, 0.1667, 0.3451], ["N", 0.1667, 0.6667, 0.3326], ["N", 0.3333, 1.0, 0.3326], ["N", 0.1667, 0.1667, 0.3326], ["N", 0.3333, 0.5, 0.3326], ["N", 0.5, 0.8333, 0.3326], ["N", 0.5, 0.3333, 0.3326], ["N", 0.6667, 0.6667, 0.3326], ["N", 0.8333, 1.0, 0.3326], ["N", 0.6667, 0.1667, 0.3326], ["N", 0.8333, 0.5, 0.3326], ["N", 0.0, 0.8333, 0.3326], ["N", 1.0, 0.3333, 0.3326], ["H", 0.3333, 1.0, 0.3127], ["H", 0.1667, 0.1667, 0.3127], ["H", 0.3333, 0.5, 0.3127], ["H", 0.5, 0.8333, 0.3127], ["H", 0.6667, 0.6667, 0.3127], ["H", 0.6667, 0.1667, 0.3127], ["H", 0.8333, 0.5, 0.3127], ["H", 0.0, 0.8333, 0.3127], ["H", 1.0, 0.3333, 0.3127], ["Ga", 0.0007, 0.5002, 0.0054], ["Ga", 0.167, 0.8385, 0.9984], ["Ga", 0.9971, 1.0, 0.0012], ["Ga", 0.1759, 0.3358, 0.9973], ["Ga", 0.3326, 0.6701, 0.9986], ["Ga", 0.3307, 0.1638, 0.9983], ["Ga", 0.5015, 0.4966, 0.0105], ["Ga", 0.6586, 0.83, 0.9974], ["Ga", 0.4997, 0.9993, 0.9993], ["Ga", 0.6632, 0.3323, 0.9974], ["Ga", 0.8377, 0.6703, 0.9995], ["Ga", 0.8327, 0.1657, 0.9985], ["N", 0.1658, 0.6703, 0.0121], ["N", 0.3319, 0.999, 0.0125], ["N", 0.165, 0.1674, 0.0122], ["N", 0.3355, 0.5034, 0.0132], ["N", 0.4979, 0.8315, 0.0128], ["N", 0.4986, 0.3281, 0.0136], ["N", 0.6703, 0.6674, 0.0124], ["N", 0.8272, 0.9964, 0.0118], ["N", 0.6698, 0.1708, 0.0117], ["N", 0.8324, 0.5003, 0.0117], ["N", 0.0, 0.834, 0.0132], ["N", 0.0053, 0.3343, 0.0113], ["Ga", 0.1683, 0.6696, 0.0507], ["Ga", 0.3332, 0.9996, 0.05], ["Ga", 0.167, 0.1669, 0.05], ["Ga", 0.3301, 0.5005, 0.0513], ["Ga", 0.5001, 0.8336, 0.0502], ["Ga", 0.4995, 0.3285, 0.0516], ["Ga", 0.6706, 0.671, 0.0512], ["Ga", 0.832, 0.9994, 0.0499], ["Ga", 0.667, 0.1667, 0.0497], ["Ga", 0.8314, 0.4997, 0.0506], ["Ga", 0.0011, 0.834, 0.0507], ["Ga", 0.0005, 0.3313, 0.0504], ["N", 0.0, 0.5, 0.0632], ["N", 0.1667, 0.8333, 0.0632], ["N", 0.0, 0.0, 0.0632], ["N", 0.1667, 0.3333, 0.0632], ["N", 0.3333, 0.6667, 0.0632], ["N", 0.3333, 0.1667, 0.0632], ["N", 0.5, 0.5, 0.0632], ["N", 0.6667, 0.8333, 0.0632], ["N", 0.5, 0.0, 0.0632], ["N", 0.6667, 0.3333, 0.0632], ["N", 0.8333, 0.6667, 0.0632], ["N", 0.8333, 0.1667, 0.0632], ["Ga", 0.0, 0.5, 0.1014], ["Ga", 0.1667, 0.8333, 0.1014], ["Ga", 0.0, 0.0, 0.1014], ["Ga", 0.1667, 0.3333, 0.1014], ["Ga", 0.3333, 0.6667, 0.1014], ["Ga", 0.3333, 0.1667, 0.1014], ["Ga", 0.5, 0.5, 0.1014], ["Ga", 0.6667, 0.8333, 0.1014], ["Ga", 0.5, 0.0, 0.1014], ["Ga", 0.6667, 0.3333, 0.1014], ["Ga", 0.8333, 0.6667, 0.1014], ["Ga", 0.8333, 0.1667, 0.1014], ["N", 0.1667, 0.6667, 0.114], ["N", 0.3333, 1.0, 0.114], ["N", 0.1667, 0.1667, 0.114], ["N", 0.3333, 0.5, 0.114], ["N", 0.5, 0.8333, 0.114], ["N", 0.5, 0.3333, 0.114], ["N", 0.6667, 0.6667, 0.114], ["N", 0.8333, 1.0, 0.114], ["N", 0.6667, 0.1667, 0.114], ["N", 0.8333, 0.5, 0.114], ["N", 0.0, 0.8333, 0.114], ["N", 1.0, 0.3333, 0.114], ["Ga", 0.1667, 0.6667, 0.1522], ["Ga", 0.3333, 1.0, 0.1522], ["Ga", 0.1667, 0.1667, 0.1522], ["Ga", 0.3333, 0.5, 0.1522], ["Ga", 0.5, 0.8333, 0.1522], ["Ga", 0.5, 0.3333, 0.1522], ["Ga", 0.6667, 0.6667, 0.1522], ["Ga", 0.8333, 1.0, 0.1522], ["Ga", 0.6667, 0.1667, 0.1522], ["Ga", 0.8333, 0.5, 0.1522], ["Ga", 0.0, 0.8333, 0.1522], ["Ga", 1.0, 0.3333, 0.1522], ["N", 0.0, 0.5, 0.1647], ["N", 0.1667, 0.8333, 0.1647], ["N", 0.0, 0.0, 0.1647], ["N", 0.1667, 0.3333, 0.1647], ["N", 0.3333, 0.6667, 0.1647], ["N", 0.3333, 0.1667, 0.1647], ["N", 0.5, 0.5, 0.1647], ["N", 0.6667, 0.8333, 0.1647], ["N", 0.5, 0.0, 0.1647], ["N", 0.6667, 0.3333, 0.1647], ["N", 0.8333, 0.6667, 0.1647], ["N", 0.8333, 0.1667, 0.1647], ["Ga", 0.0, 0.5, 0.2029], ["Ga", 0.1667, 0.8333, 0.2029], ["Ga", 0.0, 0.0, 0.2029], ["Ga", 0.1667, 0.3333, 0.2029], ["Ga", 0.3333, 0.6667, 0.2029], ["Ga", 0.3333, 0.1667, 0.2029], ["Ga", 0.5, 0.5, 0.2029], ["Ga", 0.6667, 0.8333, 0.2029], ["Ga", 0.5, 0.0, 0.2029], ["Ga", 0.6667, 0.3333, 0.2029], ["Ga", 0.8333, 0.6667, 0.2029], ["Ga", 0.8333, 0.1667, 0.2029], ["N", 0.1667, 0.6667, 0.2154], ["N", 0.3333, 1.0, 0.2154], ["N", 0.1667, 0.1667, 0.2154], ["N", 0.3333, 0.5, 0.2154], ["N", 0.5, 0.8333, 0.2154], ["N", 0.5, 0.3333, 0.2154], ["N", 0.6667, 0.6667, 0.2154], ["N", 0.8333, 1.0, 0.2154], ["N", 0.6667, 0.1667, 0.2154], ["N", 0.8333, 0.5, 0.2154], ["N", 0.0, 0.8333, 0.2154], ["N", 1.0, 0.3333, 0.2154], ["H", 0.3333, 1.0, 0.2353], ["H", 0.1667, 0.1667, 0.2353], ["H", 0.3333, 0.5, 0.2353], ["H", 0.5, 0.8333, 0.2353], ["H", 0.6667, 0.6667, 0.2353], ["H", 0.6667, 0.1667, 0.2353], ["H", 0.8333, 0.5, 0.2353], ["H", 0.0, 0.8333, 0.2353], ["H", 1.0, 0.3333, 0.2353], ["O", 0.156, 0.3021, 0.5865], ["Si", 0.3673, 0.0393, 0.888], ["O", 0.1687, 0.6403, 0.6811], ["Ca", 0.4278, 0.11, 0.6616], ["O", 0.3842, 0.9591, 0.7404], ["O", 0.4825, 0.5762, 0.6463], ["O", 0.6024, 0.5811, 0.7821], ["O", 0.3838, 0.5879, 0.9162], ["Ca", 0.7974, 0.9385, 0.935], ["O", 0.3714, 0.7681, 0.6249], ["O", 0.1436, 0.0783, 0.8056], ["O", 0.7939, 0.1401, 0.7342], ["Ca", 0.4141, 0.171, 0.7269], ["O", 0.7414, 0.1209, 0.9198], ["Ca", 0.4944, 0.6853, 0.6069], ["Ca", 0.0187, 0.3356, 0.6126], ["O", 0.9681, 0.102, 0.6379], ["Si", 0.0062, 0.8319, 0.5939], ["O", 0.137, 0.4088, 0.6568], ["O", 0.5933, 0.5406, 0.9185], ["O", 0.8286, 0.037, 0.8574], ["O", 0.3049, 0.1302, 0.9035], ["O", 0.723, 0.7813, 0.631], ["O", 0.5064, 0.1609, 0.8725], ["Si", 0.0004, 0.8408, 0.9519], ["Ca", 0.0785, 0.9825, 0.8773], ["O", 0.9956, 0.9677, 0.5833], ["Ca", 0.4931, 0.1482, 0.9406], ["O", 0.3114, 0.6453, 0.9639], ["Si", 0.5872, 0.7121, 0.7921], ["O", 0.122, 0.4136, 0.7557], ["Ca", 0.3178, 0.4267, 0.7371], ["O", 0.992, 0.9749, 0.9652], ["O", 0.9197, 0.3985, 0.9359], ["O", 0.3556, 0.1547, 0.586], ["O", 0.4228, 0.6716, 0.7965], ["O", 0.0314, 0.8409, 0.6248], ["Ca", 0.7646, 0.2112, 0.7757], ["Ca", 0.3928, 0.6752, 0.8428], ["O", 0.2132, 0.3391, 0.8114], ["Ca", 0.1798, 0.9533, 0.7732], ["Si", 0.06, 0.4944, 0.6673], ["O", 0.0198, 0.2336, 0.9225], ["Ca", 0.3275, 0.3861, 0.6702], ["Si", 0.2408, 0.2176, 0.823], ["Ca", 0.4602, 0.5447, 0.9542], ["O", 0.8247, 0.1726, 0.5872], ["Ca", 0.0834, 0.208, 0.7751], ["O", 0.6223, 0.2283, 0.6357], ["Ca", 0.8166, 0.9799, 0.6061], ["Si", 0.1019, 0.08, 0.7131], ["O", 0.9052, 0.1709, 0.8024], ["Ca", 0.1621, 0.709, 0.618], ["O", 0.6898, 0.5205, 0.6384], ["Ca", 0.0068, 0.2461, 0.8416], ["O", 0.9334, 0.3864, 0.687], ["O", 0.6111, 0.83, 0.7016], ["Ca", 0.9792, 0.2012, 0.6777], ["Ca", 0.6961, 0.9947, 0.8196], ["O", 0.5003, 0.9923, 0.9649], ["O", 0.4658, 0.55, 0.7036], ["Ca", 0.5, 0.3503, 0.6119], ["O", 0.3353, 0.1675, 0.9638], ["Ca", 0.8303, 0.4985, 0.6085], ["Ca", 0.92, 0.8921, 0.6583], ["Ca", 0.7782, 0.5064, 0.9346], ["O", 0.2053, 0.0213, 0.7043], ["Ca", 0.1745, 0.1633, 0.9383], ["O", 0.9695, 0.7841, 0.7817], ["O", 0.6707, 0.7695, 0.8202], ["Ca", 0.1127, 0.7519, 0.8344], ["Ca", 0.7988, 0.62, 0.7598], ["O", 0.9833, 0.8692, 0.9217], ["Ca", 0.5311, 0.3493, 0.7861], ["O", 0.6489, 0.3555, 0.9631], ["O", 0.3622, 0.2764, 0.7577], ["O", 0.4231, 0.9656, 0.9084], ["O", 0.1443, 0.8327, 0.5819], ["Si", 0.6222, 0.6881, 0.704], ["Ca", 0.6362, 0.0239, 0.8813], ["O", 0.1797, 0.2485, 0.7054], ["O", 0.1357, 0.8353, 0.9628], ["Ca", 0.4086, 0.7388, 0.667], ["Si", 0.8822, 0.2346, 0.9346], ["O", 0.8631, 0.6929, 0.963], ["Ca", 0.5846, 0.0281, 0.7105], ["O", 0.2512, 0.9377, 0.8667], ["O", 0.27, 0.8703, 0.8027], ["O", 0.9816, 0.5121, 0.6414], ["O", 0.7249, 0.7036, 0.7275], ["O", 0.5699, 0.2259, 0.6953], ["Ca", 0.4434, 0.8882, 0.7776], ["Ca", 0.4548, 0.8255, 0.9372], ["Ca", 0.4231, 0.0388, 0.8306], ["O", 0.2284, 0.3605, 0.9632], ["O", 0.3347, 0.2352, 0.6434], ["O", 0.5125, 0.903, 0.8471], ["O", 0.633, 0.7962, 0.9027], ["Ca", 0.1747, 0.1423, 0.6126], ["O", 0.4969, 0.5126, 0.5848], ["Ca", 0.1609, 0.475, 0.9348], ["O", 0.5079, 0.5733, 0.871], ["Ca", 0.803, 0.937, 0.7366], ["Si", 0.6491, 0.6355, 0.6475], ["O", 0.9558, 0.0055, 0.6962], ["Ca", 0.4229, 0.3185, 0.8693], ["Ca", 0.7403, 0.795, 0.8615], ["O", 0.9458, 0.8148, 0.8501], ["O", 0.5784, 0.0954, 0.7982], ["O", 0.6278, 0.7884, 0.9628], ["O", 0.187, 0.1967, 0.8538], ["Ca", 0.2384, 0.8371, 0.707], ["O", 0.8633, 0.1613, 0.9639], ["O", 0.4113, 0.9244, 0.6812], ["Ca", 0.1899, 0.52, 0.7959], ["O", 0.7726, 0.4046, 0.7602], ["O", 0.1573, 0.5724, 0.836], ["Ca", 0.9269, 0.3743, 0.7321], ["O", 0.6235, 0.8706, 0.5811], ["Ca", 0.6021, 0.1264, 0.5999], ["Ca", 0.7296, 0.3769, 0.6687], ["Si", 0.5302, 0.6234, 0.9014], ["O", 0.6561, 0.856, 0.7743], ["O", 0.8662, 0.6912, 0.5836], ["O", 0.405, 0.2589, 0.8246], ["O", 0.7111, 0.6815, 0.6774], ["O", 0.0247, 0.5161, 0.5867], ["O", 0.0546, 0.0461, 0.7436], ["Ca", 0.9192, 0.8884, 0.8112], ["O", 0.6668, 0.338, 0.5836]]}, "definitions": "The barrier for holes is the channel's valence edge less the insulator's, and that for electrons is the insulator's conduction edge less the channel's. By our own rule, the glass's valence edge passes over one filled level for every 20 anions, which in oxides usually puts it 0.2 to 0.7 eV under the highest, and with nitrogen can put it further. Its conduction edge passes over up to as many empty levels that are spread over fewer than ten atoms.", "run_times": ["r²SCAN and HSE06 on the channel's crystal (4 atoms): 11 s on 16 vCPUs (Intel Xeon).", "melt, quench and vibrations of the glass with PET-MAD, 6 runs (110 atoms): 2,308 to 2,383 s each on 4 vCPUs (AMD EPYC).", "r²SCAN relaxation of the glass in the DFT code, 6 runs (110 atoms): 135 to 1,179 s each on 16 vCPUs (AMD EPYC, Intel Xeon).", "levels of the glass in the DFT code, once with HSE06 and twice with dielectric-dependent PBE0, 6 runs (110 atoms): 240 to 661 s each on 16 vCPUs (AMD EPYC).", "melt and quench of the insulator on the channel with PET-MAD, 10 runs (298 atoms): 1,369 to 2,965 s each on 16 vCPUs (AMD EPYC).", "r²SCAN relaxation of the stack in the DFT code, 10 runs (388 atoms): 345 to 1,219 s each on 16 vCPUs (Intel Xeon)."]}